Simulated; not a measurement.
{"formula": "Ti2AlC", "space_group": "P6_3/mmc", "property": "the phonon spectrum, its stability, and the vibrational entropy and zero-point energy", "method": {"name": "harmonic phonons, starting from the crystal as relaxed in r²SCAN", "program": "dft", "settings": {"functional": "PBEsol"}, "run_in": "PBEsol", "as_run": ["The crystal was first relaxed again in that method, from 13.86 to 13.62 Å³ per atom."], "by_quantity": ["standard entropy: PBEsol, harmonic, at 298 K, on the crystal relaxed again in that", "heat capacity: PBEsol, harmonic, at constant volume, at 298 K, on the crystal relaxed again in that", "highest phonon at Γ without LO–TO splitting: PBEsol, harmonic, on the crystal relaxed again in that"], "in_general": "Force constants come from frozen waves, after relaxing the crystal again if the functional is another, and the LO–TO splitting from Born charges. Anharmonicity is left out, so a structure that heat keeps stable can have imaginary modes. Soft modes depend strongly on the cell, and therefore on the functional. Nine in ten simple crystals' entropies lie within 6% of measured ones (76 tests; CRC Handbook; Robie and Hemingway, 1995). The DFT code gives the forces and Born charges. Our own scripts find the force constants and frequencies at the calculated wavevectors. phonopy interpolates between them, and the scripts sum over its modes."}, "notes": ["Dispersion: every mode's frequency in cm⁻¹ along three lines from Γ, in the reciprocal axes of the conventional cell, up to the wave that doubles the primitive cell. A point with * is interpolated."], "structure": {"cell": {"a": 3.055, "c": 13.717}, "sites": [["Ti", "4f", "1/3", "2/3", 0.5834], ["Al", "2c", "1/3", "2/3", 0.25], ["C", "2a", 0, 0, 0]], "relaxed_in": "r²SCAN", "starting_structure": "a calculated one from the Materials Project"}, "values": {"has_no_imaginary_phonon_by_PBEsol": true, "lowest_optical_phonon_at_Γ_(negative_if_imaginary)_by_PBEsol_in_cm⁻¹": 98, "highest_phonon_at_Γ_without_the_LO_shift_by_PBEsol_in_cm⁻¹": 665, "lowest_phonon_among_the_waves_that_double_the_cell_(negative_if_imaginary)_by_PBEsol_in_cm⁻¹": 62, "most_imaginary_phonon_(negative_or_0_if_there_is_none)_by_PBEsol_in_cm⁻¹": 0, "top_of_the_phonon_spectrum_by_PBEsol_in_cm⁻¹": 693, "mean_phonon_frequency_by_PBEsol_in_cm⁻¹": 354, "ratio_of_the_lowest_phonon_gap's_upper_edge_to_its_lower_(1_if_there_is_no_gap)_by_PBEsol": 1.04, "zero-point_energy_by_PBEsol_in_meV_per_atom": 65.9, "vibrational_entropy_at_298_K_by_PBEsol_in_J/(K·mol_of_atoms)": 18.0, "harmonic_heat_capacity_at_298_K_by_PBEsol_in_J/(K·mol_of_atoms)": 19.3}, "notes_on_the_results": {"notes": ["Harmonic phonons with PBEsol, by frozen waves at 8 distinct wavevectors, interpolated by phonopy from a superlattice that is at least 12 Å across. The crystal was first relaxed again in that method, from 13.86 to 13.62 Å³ per atom. The electrons are smeared by 0.15 eV, which weakens any anomaly that comes from the Fermi surface.", "Structure in PBEsol: {\"group\": \"P6_3/mmc\", \"cell\": {\"a\": 3.038, \"c\": 13.635}, \"sites\": [[\"Ti\", \"4f\", \"1/3\", \"2/3\", 0.5833], [\"Al\", \"2c\", \"1/3\", \"2/3\", 0.25], [\"C\", \"2a\", 0, 0, 0]]} Neighbours: Ti has 3 C at 2.09 Å, 9 Ti (3 at 2.87 and 6 at 3.04 Å) and 3 Al at 2.87 Å. Al has 6 Ti at 2.87 Å and 6 Al at 3.04 Å [anticuboctahedron]. C has 6 Ti at 2.09 Å [CTi₆ octahedron, angles 87 to 93°].", "Stability: no mode is imaginary at the wavevectors that were calculated, and the interpolation finds none between them, though it can miss a weak instability to a uniform strain.", "At Γ the optical modes are at 98 (×2), 150, 150 (×2), 177 (×2), 255, 276 (×2), 276 (×2), 317, 368, 400, 612, 618, 665 (×2) and 665 (×2) cm⁻¹. The whole spectrum's top is 693 cm⁻¹.", "On the zone's boundary, where a wave doubles the cell, the lowest mode at each point is 62 cm⁻¹ at A, 153 cm⁻¹ at M and 154 cm⁻¹ at L. The softest has 74% of its kinetic energy on Ti and 17% on Al, and moves the atoms mostly perpendicular to c.", "Branches, with each element's share of their kinetic energy: 16 from 0 to 340 cm⁻¹ (61% Ti, 36% Al); 2 from 353 to 400 cm⁻¹ (91% Ti); 2 from 581 to 618 cm⁻¹ (90% C); 4 from 663 to 693 cm⁻¹ (93% C). The widest gap between them spans 181 cm⁻¹. The lowest gap runs from 340 to 353 cm⁻¹, and the frequency of its upper edge is 1.04 times that of its lower edge.", "The mean frequency is 354 cm⁻¹. By element it is 289 for Ti, 222 for Al and 616 for C. At 298 K the root-mean-square displacement along one axis, averaged over all directions, is 0.055 Å for Ti, 0.086 Å for Al and 0.062 Å for C.", "The zero-point energy is 65.9 meV per atom, and the vibrational free energy, with it, is 43 meV per atom at 298 K, −39 at 600 K and −203 at 1000 K. At 298 K the entropy is 18.0 and the heat capacity at constant volume 19.3 J/(K·mol of atoms), which is 77% of 3R. These leave out anharmonicity, thermal expansion and the electrons' part.", "Along (ζ, 0, 0), ζ = 0: 0 (×3), 98 (×2), 150, 150 (×2), 177 (×2), 255, 276 (×2), 276 (×2), 317, 368, 400, 612, 618, 665 (×2), 665 (×2); ζ = 1/8*: 81, 82, 120, 129, 132, 153, 154, 183, 193, 197, 265, 275, 278, 279, 290, 323, 364, 394, 612, 616, 663, 663, 666, 666; ζ = 1/4: 138, 138, 157, 157, 188, 197, 206, 221, 231, 250, 271, 281, 284, 294, 310, 334, 356, 378, 607, 607, 667, 667, 668, 668; ζ = 3/8*: 151, 158, 177, 208, 213, 239, 247, 252, 257, 276, 282, 282, 286, 309, 321, 337, 356, 369, 591, 592, 666, 667, 682, 683; ζ = 1/2: 153, 155, 199, 213, 220, 252, 264, 271, 272, 276, 280, 290, 290, 306, 323, 329, 358, 373, 581, 583, 665, 666, 692, 693.", "Along (ζ, ζ, 0), ζ = 0: as above; ζ = 1/6*: 131, 170, 172, 175, 200, 211, 217, 233, 240, 264, 271, 285, 290, 304, 313, 337, 355, 371, 603, 603, 669, 669, 670, 670; ζ = 1/4: 163, 183, 212, 215, 233, 248, 253, 254, 271, 279, 279, 307, 311, 314, 319, 340, 353, 354, 587, 588, 675, 676, 685, 685; ζ = 1/3*: 187 (×2), 221, 224, 255, 257, 258 (×2), 280 (×2), 301 (×2), 315 (×2), 330 (×2), 354, 354, 581, 581, 685 (×2), 686 (×2); ζ = 1/2: 153, 155, 199, 213, 220, 252, 264, 271, 272, 276, 280, 290, 290, 306, 323, 329, 358, 373, 581, 583, 665, 666, 692, 693.", "Along (0, 0, ζ), ζ = 0: as above; ζ = 1/8*: 16 (×2), 25, 95 (×2), 145, 152 (×2), 177 (×2), 258, 276 (×2), 276 (×2), 314, 370, 399, 612, 618, 665 (×2), 665 (×2); ζ = 1/4*: 32 (×2), 50, 87 (×2), 133, 156 (×2), 175 (×2), 266, 276 (×2), 276 (×2), 308, 374, 396, 612, 617, 665 (×2), 665 (×2); ζ = 3/8*: 48 (×2), 74, 75 (×2), 117, 162 (×2), 171 (×2), 276 (×2), 276 (×2), 276, 298, 380, 392, 613, 616, 665 (×2), 665 (×2); ζ = 1/2: 62 (×4), 96 (×2), 167 (×4), 276 (×4), 288 (×2), 386 (×2), 614 (×2), 665 (×4)."]}, "run_times": {"this_calculation": ["PBEsol single point, 3 runs (8 atoms): from 2 s (128 k-points) to 7 s (1,024 k-points) on 4 vCPUs, summing to 12 s.", "PBEsol single point, 32 runs: from 8 s (8 atoms, 1,024 k-points) to 86 s (32 atoms, 256 k-points) on 16 vCPUs, summing to 18 min.", "PBEsol relaxation (8 atoms, 432 k-points, 6 steps): 22 s on 4 vCPUs (Intel Xeon).", "phonopy, phonon spectrum and thermal properties from given force constants (8 atoms): 2 s on 4 vCPUs (AMD EPYC).", "phonopy, phonon dispersion from given force constants (8 atoms): 1 s on 4 vCPUs (AMD EPYC).", "Together these used 4.8 vCPU-hours."]}}